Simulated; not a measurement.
{"formula": "Y3ScPt12", "space_group": "P4/mmm", "property": "Bader charges", "method": {"name": "r²SCAN, with Bader's analysis of the density", "program": "our DFT code", "known_error": "In our tests on over 100 crystals, our DFT code's and VASP's mean charges of an element differed by 0.01 e in the median, and by about 0.3 e at most, in perchlorates, where our DFT code's match a calculation with all the electrons."}, "notes": ["Sites are numbered by element in the order of the structure's list, and are given only where an element's atoms differ by 0.05 e or more.", "A Bader charge is not an oxidation state: in a salt it's usually smaller, and in an alloy it also counts how the atoms share the space.", "Our own script averages the atoms' charges, and gives any maximum of the density on a bond between two like atoms of a non-metal or metalloid to those atoms.", "Electrons between the atoms, as in an electride, count as an atom's unless the density has a maximum there.", "The values leave out spin–orbit coupling."], "structure": {"cell": {"a": 4.067, "c": 16.278}, "sites": [["Y", "1a", 0, 0, 0], ["Y", "2g", 0, 0, 0.2534], ["Sc", "1b", 0, 0, 0.5], ["Pt", "1c", 0.5, 0.5, 0], ["Pt", "1d", 0.5, 0.5, 0.5], ["Pt", "2h", 0.5, 0.5, 0.2542], ["Pt", "4i", 0, 0.5, 0.1271], ["Pt", "4i", 0, 0.5, 0.3817]], "relaxed_in": "r²SCAN", "starting_structure": "a calculated one from the Alexandria database"}, "values": {"mean_charges_e": {"Y": 1.8, "Sc": 1.73, "Pt": -0.59}, "charges_of_unlike_sites_e": {"Pt1": -0.62, "Pt2": -0.5, "Pt3": -0.62, "Pt4": -0.6, "Pt5": -0.59}, "mean_basin_volumes_Å3": {"Y": 12.1, "Sc": 9.2, "Pt": 18.6}}, "ground_state": {"method": "r²SCAN", "program": "our DFT code", "energy_above_hull_meV_per_atom": 4, "magnetic_order": "none"}, "run_times": {"this_property": ["Our DFT code, r²SCAN single point with Bader charges (16 atoms, 768 k-points): 36 s on 16 vCPUs (Intel Xeon)."]}}